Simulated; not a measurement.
{"material": "amorphous SiO₂/largely crystalline HfO₂ with an oxide layer of 75% Ga and 25% Pr", "family": "dipole layers between amorphous silica and largely crystalline hafnia", "design": {"dopant": "Ga", "codopant": "Pr", "share": 25}, "added_cations_1e14_per_cm2": {"Ga": 5.44, "Pr": 1.81}, "method": "Learned potentials made this structure. NEP89 quenched the two films, and PET-MAD relaxed them, and then, with every mass set to 25 u, melted the middle of the stack at 5000 K, held it at 3200 K for 4.5 ps, cooled it to 1400 K in 9 ps and then to 100 K, and relaxed it. r²SCAN in our DFT code at 500 eV (PAW, Γ point, dipole correction) then relaxed it for up to 12 steps, towards 0.12 eV/Å. Atoms tagged 0 stayed where the potentials put them, and those tagged 2 moved as one body. The undoped stacks' and crystalline oxides' values were calculated beforehand in our DFT code, with the same PAW files. A threshold shift is the vacuum step of a blank, which is the same stack with a layer of HfO₂, less this stack's. The learned potential is poor for open 4f shells, so it melted La in place of Pr, and only the DFT relaxation tells the two apart. There Pr is trivalent, with its 4f electrons held in the core, so their levels are left out of the gap.", "check_against_measurements": "This method missed its check: for six elements, differences between mean shifts were 0.32 V off, where 0.25 was allowed and predicting no change gives 0.44. That supports a large change's direction, and not its size. The other quantities are unchecked. No measured shift was compared for Ga. No measured shift was compared for Pr.", "limits": "There is no silicon channel, gate metal or fixed charge, and the layer was put at the interface by hand. The potentials have no explicit long-range electrostatics. PET-MAD's energies favour large dipoles more than r²SCAN's do, so it probably exaggerates differences between layers. The slab's free faces can set its gap. The melt's height is fixed by an assumed volume for each oxide, which the added thickness mostly repeats.", "note": "This is one small glass. Its step scatters from glass to glass by 0.6 to 1.2 V, depending on the layer, so only the mean of many is a prediction. A state's shares are as our DFT code divides it among the atoms, and another division would give other shares.", "caution": "Some of these results are doubtful; see the notes after them.", "zero_of_the_shifts": "The blank only adds HfO₂ to HfO₂, which should shift nothing, yet its vacuum step lies 0.26 ± 0.05 V from that of the stack with no layer, for an unknown cause. So the zero of these shifts is unsure by about that much, and those from the blank were mostly more negative than the measured ones. This layer's mean shift is negative from the blank and positive from the stack with no layer, so the calculation doesn't show which way it moves a threshold.", "threshold_shift_of_all_cells_V": {"mean": -0.034, "standard_error": 0.068, "cells": 127, "mean_from_the_stack_with_no_layer": 0.227}, "r2SCAN": {"vacuum_step_hafnia_less_silica_eV": -2.037, "slab_gap_eV": 3.404, "highest_filled_state_shares": {"Si": 0.04, "O": 0.95, "Hf": 0.0, "Ga": 0.0, "Pr": 0.01}, "lowest_empty_state_shares": {"Si": 0.01, "O": 0.42, "Hf": 0.53, "Ga": 0.04, "Pr": 0.01}, "threshold_shift_V": 1.415, "largest_force_left_eV_per_angstrom": 0.418, "dopants": {"Ga": {"effective_coordination_number": 3.95, "oxygen_bond_angstrom": 1.866, "share_of_its_oxygens_on_Si": 0.71, "share_of_its_oxygens_on_Hf": 0.33}, "Pr": {"effective_coordination_number": 4.48, "oxygen_bond_angstrom": 2.372, "share_of_its_oxygens_on_Si": 0.56, "share_of_its_oxygens_on_Hf": 0.56}}, "Si_O_Si_bridges": 38, "oxygens_on_one_Si": 20, "O_O_bonds": 0}, "structure_from_the_learned_potentials": {"cell_angstrom": [10.5, 10.5, 29.0], "elements": "Si O O Si Si O O O O Si O O O Si O Si O Si O O O O Si O Si Si Si Si O O Si O O O Si Si Si Si O O O O Si O O O Si O O O O O O O O Si O O O O O O O O O Si O Si O Si O Si O O O Hf O O Hf O Hf Hf Hf O O Hf Hf O Hf O O O Hf O Hf O O O O O Hf Hf O O Hf O Hf O O O O O O Hf Hf O O Hf O O O O O Hf O Hf O O O Hf O Hf O O O Hf Hf O O Hf O O O O O O Ga O Ga Ga O Pr O Ga O Ga O O O O Pr O Ga O", "tags": "01111010111010101101110001110011001101001000010100111111110111100010000121221121212121122221121111212221221111211112212212112222221221121211212111111111111111111111", "positions_angstrom": [[6.169, 8.598, 8.501], [7.707, 9.907, 11.611], [9.783, 3.265, 9.683], [9.22, 9.991, 11.04], [7.4, 6.152, 11.723], [3.147, 6.063, 6.742], [3.002, 4.764, 10.748], [7.966, 6.501, 5.999], [5.289, 8.019, 9.742], [2.664, 10.496, 14.937], [0.375, 3.361, 15.066], [3.481, 0.656, 8.162], [7.618, 7.109, 13.05], [1.668, 5.991, 7.432], [5.764, 6.071, 11.487], [1.436, 3.488, 6.133], [2.168, 0.274, 16.445], [0.052, 10.006, 13.858], [7.749, 8.847, 8.692], [2.381, 4.595, 16.302], [5.269, 0.909, 10.18], [5.065, 8.437, 12.328], [9.06, 3.06, 6.479], [9.16, 4.525, 7.123], [2.323, 1.757, 8.349], [9.92, 4.258, 11.004], [3.319, 2.801, 13.515], [2.08, 6.032, 10.429], [2.502, 4.258, 5.12], [5.231, 5.897, 5.342], [8.739, 7.814, 9.409], [8.413, 4.827, 11.533], [0.892, 1.212, 8.871], [1.892, 6.64, 8.912], [4.765, 7.383, 11.149], [5.619, 9.579, 15.244], [6.396, 6.218, 6.486], [7.606, 3.547, 15.369], [6.425, 4.864, 7.423], [9.197, 1.808, 7.512], [1.639, 9.666, 14.014], [5.918, 7.503, 7.342], [6.14, 3.351, 6.846], [2.119, 2.193, 6.797], [5.834, 2.175, 7.916], [3.04, 2.801, 9.329], [3.899, 4.96, 5.769], [8.069, 2.731, 14.027], [10.445, 3.09, 5.538], [4.702, 3.563, 6.097], [1.029, 6.104, 14.708], [3.546, 2.458, 11.954], [0.525, 5.506, 10.824], [10.46, 3.263, 12.152], [3.115, 7.14, 11.112], [3.83, 3.409, 10.603], [5.413, 3.502, 10.628], [9.084, 0.796, 10.064], [7.493, 2.953, 5.964], [2.362, 4.093, 13.689], [7.878, 7.053, 10.492], [9.821, 8.742, 10.176], [2.846, 1.443, 14.243], [9.209, 6.753, 8.33], [0.376, 6.528, 6.512], [5.028, 0.92, 8.58], [5.956, 7.959, 15.491], [9.854, 1.72, 8.994], [5.696, 10.062, 8.08], [9.309, 6.097, 6.882], [1.32, 4.409, 7.493], [1.462, 4.578, 14.951], [7.33, 10.144, 22.062], [4.11, 3.323, 17.956], [2.077, 2.408, 23.828], [5.581, 3.78, 22.353], [7.352, 4.035, 18.491], [10.268, 0.989, 14.468], [3.832, 6.363, 23.456], [2.07, 8.641, 20.087], [2.08, 3.778, 22.355], [5.364, 10.004, 18.482], [9.08, 9.03, 22.355], [5.904, 1.229, 19.387], [5.583, 5.218, 23.879], [7.402, 2.563, 19.811], [0.275, 7.244, 19.771], [7.329, 7.618, 21.871], [0.332, 6.365, 23.456], [0.327, 7.617, 21.871], [9.08, 7.659, 23.828], [5.489, 8.83, 20.216], [1.977, 9.591, 18.05], [5.582, 10.468, 23.878], [2.023, 4.645, 18.395], [0.722, 0.391, 19.082], [8.906, 6.313, 19.646], [9.209, 3.554, 20.248], [2.077, 7.658, 23.83], [9.088, 6.704, 16.299], [2.079, 9.029, 22.357], [7.332, 6.364, 23.455], [3.825, 7.617, 21.872], [8.833, 1.128, 19.724], [0.33, 1.115, 23.453], [0.33, 10.142, 22.065], [0.198, 2.162, 19.772], [7.071, 6.442, 17.763], [0.096, 8.567, 18.247], [7.344, 9.176, 18.394], [0.326, 2.366, 21.869], [3.628, 5.938, 18.26], [7.288, 5.063, 14.929], [8.889, 5.306, 17.828], [7.293, 7.606, 19.71], [9.08, 10.468, 23.879], [3.824, 2.366, 21.869], [5.568, 5.022, 18.392], [0.332, 4.894, 22.066], [2.081, 10.467, 23.879], [5.594, 6.355, 19.892], [5.578, 2.41, 23.824], [1.98, 6.066, 20.034], [3.693, 7.322, 19.787], [2.083, 5.216, 23.88], [3.831, 1.116, 23.454], [9.078, 2.41, 23.824], [3.831, 4.893, 22.065], [5.578, 7.659, 23.827], [9.081, 3.78, 22.353], [3.509, 0.454, 18.921], [7.331, 1.116, 23.452], [3.83, 10.142, 22.065], [8.865, 3.656, 16.469], [2.144, 3.232, 20.035], [5.58, 9.03, 22.354], [4.025, 2.21, 19.67], [7.326, 2.369, 21.868], [5.512, 3.613, 20.223], [9.227, 10.051, 18.518], [9.082, 5.218, 23.879], [9.078, 8.758, 20.294], [7.331, 4.895, 22.063], [0.362, 5.745, 18.144], [9.411, 0.766, 17.018], [4.716, 3.179, 14.218], [9.853, 2.556, 13.64], [3.881, 8.529, 18.051], [10.206, 2.275, 16.49], [0.151, 7.502, 15.606], [9.808, 8.793, 14.612], [6.268, 1.808, 11.823], [1.706, 8.063, 16.508], [6.811, 8.768, 12.757], [0.583, 3.045, 17.98], [7.274, 6.688, 15.714], [5.706, 10.429, 16.593], [6.472, 10.117, 14.003], [6.458, 2.783, 16.209], [3.984, 9.5, 14.947], [3.585, 6.979, 15.883], [5.138, 5.283, 16.391], [4.811, 3.51, 16.021], [10.236, 10.185, 12.272]]}, "structure_after_r2SCAN": {"cell_angstrom": [10.5, 10.5, 29.0], "elements": "Si O O Si Si O O O O Si O O O Si O Si O Si O O O O Si O Si Si Si Si O O Si O O O Si Si Si Si O O O O Si O O O Si O O O O O O O O Si O O O O O O O O O Si O Si O Si O Si O O O Hf O O Hf O Hf Hf Hf O O Hf Hf O Hf O O O Hf O Hf O O O O O Hf Hf O O Hf O Hf O O O O O O Hf Hf O O Hf O O O O O Hf O Hf O O O Hf O Hf O O O Hf Hf O O Hf O O O O O O Ga O Ga Ga O Pr O Ga O Ga O O O O Pr O Ga O", "tags": "01111010111010101101110001110011001101001000010100111111110111100010000121221121212121122221121111212221221111211112212212112222221221121211212111111111111111111111", "positions_angstrom": [[6.169, 8.598, 8.501], [7.651, 9.902, 11.567], [9.777, 3.265, 9.667], [9.168, 10.013, 11.007], [7.37, 6.098, 11.659], [3.147, 6.063, 6.742], [2.829, 4.71, 10.779], [7.966, 6.501, 5.999], [5.28, 8.004, 9.726], [2.471, 10.381, 14.898], [0.29, 3.261, 14.954], [3.481, 0.656, 8.162], [7.545, 7.07, 13.057], [1.668, 5.991, 7.432], [5.748, 6.058, 11.445], [1.436, 3.488, 6.133], [1.992, 0.136, 16.41], [-0.13, 9.959, 13.856], [7.749, 8.847, 8.692], [2.05, 4.744, 16.273], [5.225, 0.917, 10.183], [5.018, 8.41, 12.275], [9.06, 3.06, 6.479], [9.16, 4.525, 7.123], [2.323, 1.757, 8.349], [9.907, 4.267, 10.972], [3.118, 2.663, 13.486], [2.012, 6.023, 10.425], [2.502, 4.258, 5.12], [5.231, 5.897, 5.342], [8.742, 7.815, 9.407], [8.39, 4.813, 11.506], [0.892, 1.212, 8.871], [1.892, 6.64, 8.912], [4.725, 7.352, 11.1], [5.436, 9.439, 15.134], [6.396, 6.218, 6.486], [7.507, 3.403, 15.133], [6.425, 4.864, 7.423], [9.197, 1.808, 7.512], [1.44, 9.562, 13.974], [5.918, 7.503, 7.342], [6.14, 3.351, 6.846], [2.119, 2.193, 6.797], [5.834, 2.175, 7.916], [3.048, 2.826, 9.294], [3.899, 4.96, 5.769], [8.007, 2.617, 13.773], [10.445, 3.09, 5.538], [4.702, 3.563, 6.097], [0.657, 5.993, 14.471], [3.161, 2.339, 11.914], [0.434, 5.568, 10.787], [10.495, 3.305, 12.128], [3.096, 7.09, 11.101], [3.663, 3.349, 10.689], [5.22, 3.49, 10.951], [9.06, 0.798, 10.034], [7.493, 2.953, 5.964], [2.398, 4.084, 13.792], [7.893, 7.097, 10.543], [9.805, 8.75, 10.196], [2.567, 1.359, 14.25], [9.209, 6.753, 8.33], [0.376, 6.528, 6.512], [5.028, 0.92, 8.58], [5.815, 7.817, 15.292], [9.854, 1.72, 8.994], [5.696, 10.062, 8.08], [9.309, 6.097, 6.882], [1.32, 4.409, 7.493], [1.263, 4.565, 14.862], [7.078, 9.969, 21.96], [3.966, 3.054, 17.769], [1.825, 2.233, 23.726], [5.329, 3.605, 22.251], [7.126, 3.817, 18.294], [10.103, 0.931, 14.524], [3.58, 6.188, 23.354], [1.824, 8.491, 19.988], [1.828, 3.603, 22.253], [5.133, 9.849, 18.409], [8.828, 8.855, 22.253], [5.661, 1.074, 19.283], [5.331, 5.043, 23.777], [7.168, 2.403, 19.694], [-0.035, 7.108, 19.653], [7.077, 7.443, 21.769], [0.08, 6.19, 23.354], [0.075, 7.442, 21.769], [8.828, 7.484, 23.727], [5.218, 8.666, 20.122], [1.728, 9.43, 17.988], [5.33, 10.293, 23.776], [1.686, 4.559, 18.287], [0.467, 0.234, 19.003], [8.636, 6.148, 19.541], [8.954, 3.392, 20.154], [1.825, 7.483, 23.729], [8.768, 6.635, 16.073], [1.827, 8.854, 22.255], [7.08, 6.19, 23.353], [3.573, 7.442, 21.77], [8.584, 0.968, 19.658], [0.078, 0.94, 23.351], [0.078, 9.968, 21.963], [-0.048, 2.016, 19.656], [6.76, 6.3, 17.817], [-0.175, 8.427, 18.112], [7.091, 9.036, 18.342], [0.074, 2.191, 21.767], [3.427, 5.737, 18.211], [7.042, 4.873, 14.666], [8.528, 5.249, 17.636], [7.012, 7.42, 19.613], [8.828, 10.293, 23.777], [3.572, 2.191, 21.768], [5.338, 4.848, 18.339], [0.08, 4.719, 21.964], [1.829, 10.292, 23.777], [5.312, 6.172, 19.89], [5.326, 2.235, 23.722], [1.686, 5.936, 19.902], [3.453, 7.15, 19.708], [1.831, 5.042, 23.778], [3.579, 0.941, 23.352], [8.826, 2.235, 23.723], [3.579, 4.718, 21.963], [5.326, 7.484, 23.725], [8.829, 3.605, 22.251], [3.268, 0.266, 18.869], [7.079, 0.941, 23.35], [3.578, 9.967, 21.963], [8.729, 3.615, 16.246], [1.903, 3.09, 19.926], [5.328, 8.855, 22.252], [3.772, 2.054, 19.52], [7.074, 2.194, 21.766], [5.274, 3.456, 20.104], [8.961, 9.916, 18.422], [8.83, 5.043, 23.777], [8.848, 8.591, 20.193], [7.079, 4.72, 21.961], [0.014, 5.627, 18.024], [9.122, 0.707, 16.985], [4.62, 2.793, 14.082], [9.822, 2.452, 13.513], [3.659, 8.342, 17.95], [10.016, 2.136, 16.34], [-0.057, 7.388, 15.489], [9.579, 8.729, 14.526], [6.092, 1.728, 12.009], [1.484, 7.923, 16.394], [6.735, 8.788, 12.662], [0.366, 2.895, 17.862], [7.27, 6.643, 14.924], [5.497, 10.236, 16.514], [6.31, 10.081, 13.941], [6.44, 2.51, 15.935], [3.802, 9.401, 14.835], [3.483, 6.824, 15.986], [4.933, 4.99, 16.284], [4.793, 3.214, 15.906], [10.111, 10.28, 12.282]]}, "notes_on_the_results": {"known_limit": "Where our DFT code holds a lanthanide's 4f shell in the core, it uses pslibrary's PAW files with an added f projector. That projector was set by agreement with VASP, so a repeat in VASP isn't wholly independent. "}, "run_times": ["melt and quench of 2 cells with the learned potential PET-MAD, 64 runs (164 atoms): 2,189 to 5,315 s each on 4 vCPUs (AMD EPYC, Intel Xeon).", "r²SCAN relaxation in our DFT code, 127 runs (164 atoms): 112 to 1,288 s each on 16 vCPUs (AMD EPYC, Intel Xeon).", "HSE06 single point in our DFT code, 4 runs (164 atoms): 423 to 804 s each on 16 vCPUs (AMD EPYC, Intel Xeon).", "r²SCAN relaxation in our DFT code (164 atoms): 599 s on 16 vCPUs (AMD EPYC)."]}